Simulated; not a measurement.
{"formula": "RbV3O6(SeO3)2", "space_group": "P6_3", "property": "band gap under pressure", "method": {"name": "r²SCAN, from cells of slightly less and more volume with the shape and atoms relaxed, at 0 K", "program": "dft", "known_error": "In our tests of r²SCAN on nine mostly stiff crystals without moments, the gap's dE/d ln V was on average 1.0 eV from the measured one and its dE/dP 7 meV per GPa, though a soft crystal's error per GPa can be many times that."}, "notes": ["The remaining notes are on the crystal's structure and ground state.", "In a chromate or an alkali metal's vanadate, the gap in r²SCAN can be too wide, as four were by 15 to 23% in our tests."], "caution": "Some of these results are doubtful; see the notes after them.", "structure": {"cell": {"a": 7.095, "c": 11.555}, "sites": [["Rb", "2b", "1/3", "2/3", 0.0123], ["V", "6c", 0.122, 0.3334, 0.6868], ["Se", "2a", 0, 0, 0.4075], ["Se", "2b", "1/3", "2/3", 0.4622], ["O", "6c", 0.0811, 0.5386, 0.7129], ["O", "6c", 0.1183, 0.8668, 0.8434], ["O", "6c", 0.1228, 0.8705, 0.1547], ["O", "6c", 0.199, 0.7832, 0.525]], "relaxed_in": "r²SCAN", "starting_structure": "a measured one from the Crystallography Open Database"}, "values": {"gap_slope_with_pressure_meV_per_GPa": -2.3, "gap_slope_with_log_volume_eV": 0.08, "least_direct_gap_slope_with_log_volume_eV": 0.07, "hydrostatic_bulk_modulus_GPa": 35.1}, "ground_state": {"method": "r²SCAN", "program": "dft", "energy_above_hull_meV_per_atom": 0, "band_gap_eV": 2.83, "magnetic_order": "none"}, "notes_on_the_results": {"notes": ["With 2% less and more volume (steps of 0.02 in ln V), and the shape and atoms relaxed, the pressure changes by +0.77 and −0.64 GPa, which is a bulk modulus of 35.1 GPa. Each 1% of volume changes a by 0.15% and c by 0.71%.", "The r²SCAN gap changes by +1 meV when squeezed and by +4 meV when stretched, so dE/d ln V is 0.08 eV and dE/dP is −2.3 meV per GPa. The two sides differ, so that slope is rough.", "The least direct gap changes by +1 meV when squeezed and by +4 meV when stretched, so its dE/d ln V is 0.07 eV and its dE/dP is −1.9 meV per GPa. The two sides differ, so that slope is rough.", "A slope of under 1 eV in the volume is within the method's error, so even its sign is unsure."]}, "run_times": {"this_property": ["r²SCAN relaxation in a fixed cell, 5 runs (36 atoms, 108 k-points): from 22 s (1 step) to 84 s (8 steps) on 16 vCPUs (AMD EPYC), summing to 4.5 min.", "r²SCAN single point with band energies, 3 runs (36 atoms, 32 k-points, bands at 30 k-points): 22 to 28 s each on 16 vCPUs (AMD EPYC), summing to 74 s.", "Together these used 91 vCPU-minutes."]}}